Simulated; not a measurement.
{"formula": "EuSe", "space_group": "Fm-3m", "property": "the optical frequencies, with the atoms that move in each", "method": {"name": "lattice dynamics at Γ, starting from the crystal as relaxed in vdW-DF-cx", "program": "VASP 6.6.1", "run_in": "vdW-DF-cx", "as_run": ["VASP calculated the vibrations at Γ from displacements in vdW-DF-cx, for the relaxed crystal, in its magnetic order."], "in_general": "The harmonic frequencies at the zone centre of the primitive cell are calculated in the ground state's own method and magnetic order, for a metal or an insulator. They leave out the longitudinal shift, anharmonicity and the rest of the zone, so they can't show that a crystal is stable. Against 15 or more crystals' measurements, r²SCAN's and HSE06's highest frequency was typically 2 or 3% off, more if soft. Our DFT code gives the force constants, or VASP the forces on displaced atoms, from which our own scripts take them. The scripts impose the crystal's symmetry and the acoustic sum rule, and find the modes.", "caveats": ["The ground state's runs didn't search the filling of the open d or f shell, so a state of lower energy, perhaps with a gap, may have been missed."]}, "notes": ["VASP calculated the vibrations at Γ from displacements in vdW-DF-cx, for the relaxed crystal, in its magnetic order."], "structure": {"cell": {"a": 6.002}, "sites": [["Eu", "4a", 0, 0, 0], ["Se", "4b", 0.5, 0.5, 0.5]], "relaxed_in": "vdW-DF-cx", "starting_structure": "a measured one from the Crystallography Open Database"}, "values": {"lowest_optical_vibration_at_Γ_in_cm⁻¹": 150, "highest_vibration_at_Γ_without_the_longitudinal_shift_in_cm⁻¹": 150}, "notes_on_the_results": {"notes": ["Optical vibrations at Γ in cm⁻¹: 150 (×3). Its kinetic energy is 66% Se and 34% Eu.", "Each element's frequency in cm⁻¹, if one of its atoms moved in every primitive cell, all in step, with the other atoms held, as a root mean square over sites and directions: Eu 88 and Se 122. The root mean square of all the frequencies at Γ, with the three acoustic ones as zero, is 106 cm⁻¹."]}, "run_times": {"this_calculation": ["VASP, vdW-DF-cx forces in one displaced cell for Γ phonons, 2 runs (2 atoms, 16×16×16 k-mesh, spin-polarised): 3.8 to 4.2 min each on 16 vCPUs (Intel Xeon)."]}}